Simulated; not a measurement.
{"formula": "InSb4F13", "space_group": "I-4", "property": "band gap", "method": {"name": "HSE06, without phonons or spin–orbit coupling, but for the values that name the coupling", "program": "dft", "known_error": "In our tests on ten ionic halides to which it gave 4 to 6 eV, HSE06 was 1.1 to 2.6 eV narrower than the measured band gap."}, "notes": ["The change that spin–orbit coupling makes to the gap is from HSE06 made self-consistent with it.", "Coordinates of k are in the reciprocal axes of the conventional cell."], "structure": {"cell": {"a": 9.563, "c": 6.526}, "sites": [["In", "2a", 0, 0, 0], ["Sb", "8g", 0.0228, 0.2999, 0.4968], ["F", "2c", 0, 0.5, 0.25], ["F", "8g", 0.0715, 0.8494, 0.6578], ["F", "8g", 0.082, 0.3686, 0.9022], ["F", "8g", 0.0996, 0.7658, 0.2787]], "relaxed_in": "r²SCAN", "starting_structure": "a guess, made by putting other elements into another crystal's structure, and relaxing or resizing it with learned potentials"}, "values": {"band_gap_eV": 4.9, "gap_type": "indirect", "valence_top_at": "Γ", "conduction_bottom_at": "zone-boundary point k = (1, 0, 0)", "least_direct_gap_eV": 5.06, "least_direct_gap_at": "zone-boundary point k = (1, 0, 0)", "band_gap_with_spin_orbit_eV": 4.86, "least_direct_gap_with_spin_orbit_eV": 5.01}, "ground_state": {"method": "r²SCAN", "program": "dft", "energy_above_hull_meV_per_atom": 44, "band_gap_eV": 4.26, "band_gap_with_spin_orbit_eV": 4.22, "magnetic_order": "none"}, "run_times": {"this_property": ["HSE06 single point with band energies, 2 runs (18 atoms, 3×3×3 k-mesh): 31 s (bands at 1 k-point) and 36 s (bands at 4 k-points) on 16 vCPUs (AMD EPYC).", "HSE06+SOC single point with band energies (18 atoms, 3×3×3 k-mesh, bands at 1 k-point): 2.4 min on 32 vCPUs (AMD EPYC).", "Together these used 93 vCPU-minutes."]}}